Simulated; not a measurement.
{"formula": "Ba2PuNbO6", "space_group": "C2/m", "property": "magnetic ground state among collinear orders", "method": {"name": "r²SCAN", "program": "dft", "known_error": "On compounds of Ce, Yb and the actinides in our tests, it told rightly whether a magnet has a net moment or is an antiferromagnet in 29 of 41, and gave moments to 30 of 43 that have no magnetic order."}, "notes": ["The moments are spins alone, and a site's is that within a sphere whose radius is about 0.4 of its atom's shortest bond.", "The values with spin–orbit coupling rest on a further run, with no atom moved and the spins started along c. All the others leave it out. A small change in an actinide's spin doesn't show that the coupling matters little.", "A partly filled 5f shell has several states in r²SCAN, and a calculation can end in one that is up to 0.1 eV per atom above the lowest, with another gap and another ranking of the magnetic orders.", "The moments on plutonium are the spins alone, without the orbital moment, which opposes the spin and is usually as large or larger. The real moments on plutonium, and their order, may be quite different, or they may vanish. With five 5f electrons plutonium's real moment is about 1 μB at most, and with six it is zero, so a larger spin here doesn't mean a larger real moment.", "r²SCAN puts the filled 5f levels of plutonium too high and the empty ones too low, so the real gap may be much wider than r²SCAN's, as it was by 1.5 to 2 eV in our tests of three dioxides.", "The ground state's two gaps alone don't show whether spin–orbit coupling has inverted the bands.", "With spin–orbit coupling a gap in r²SCAN is usually too narrow, unless the bands are inverted, so it needn't be nearer the real one than the gap without."], "caution": "Some of these results are doubtful; see the notes after them.", "structure": {"cell": {"a": 10.48, "b": 6.01, "c": 6.077, "beta": 124.95}, "sites": [["Ba", "4i", 0.2488, 0, 0.7441], ["Pu", "2a", 0, 0, 0], ["Nb", "2d", 0, 0.5, 0.5], ["O", "4i", 0.27, 0, 0.2122], ["O", "8j", 0.0314, 0.2651, 0.3007]], "relaxed_in": "r²SCAN", "starting_structure": "a calculated one, made by putting other elements into a structure from the Materials Project or the Crystallography Open Database and relaxing it with the learned potential PET-OMat"}, "values": {"magnetic_order": "ferromagnetic", "kind_of_order_is_decided_in_this_method": false, "net_moment_μB_per_formula_unit": 5.0, "magnetisation_T": 0.37, "site_moments_μB": {"Pu": 4.25, "Nb": 0.07}, "with_spin_orbit": {"sizes_of_spin_moments_μB": {"Pu": 4.08}, "net_spin_moment_μB_per_formula_unit": 4.85}, "without_it_on_the_same_k_points": {"sizes_of_spin_moments_μB": {"Pu": 4.25}, "net_spin_moment_μB_per_formula_unit": 5.0}, "list_of_orders": [{"order": "spins opposed in none of the Pu–Pu pairs at 6.01 Å and all at 6.08 Å", "energy_meV_per_magnetic_atom": -0.9}, {"order": "spins opposed in half of the Pu–Pu pairs at 6.01 Å and 1/3 at 6.08 Å", "energy_meV_per_magnetic_atom": -0.8}, {"order": "spins opposed in half of the Pu–Pu pairs at 6.01 Å and 2/3 at 6.08 Å", "energy_meV_per_magnetic_atom": -0.6}, {"order": "spins opposed in all of the Pu–Pu pairs at 6.01 Å and 2/3 at 6.08 Å", "energy_meV_per_magnetic_atom": -0.6}, {"order": "parallel spins", "energy_meV_per_magnetic_atom": 0}]}, "ground_state": {"method": "r²SCAN", "program": "dft", "energy_above_hull_meV_per_atom": 0}, "notes_on_the_results": {"notes": ["By their coarse meshes of k-points, the list's energies can be several meV off.", "The lowest orders that were compared lie within 1 meV per magnetic atom of each other, so in this method the crystal would order only below about 10 K, if at all, unless other pairs of spins couple more strongly.", "The magnetic order is undecided, since the lowest states are too close to rank with confidence. One of them has opposed spins and no net moment, and the values are for another.", "No state is clearly lower than this one, of those found from ten collinear starts. The list's distances and energies, per Pu, are from rougher runs with fewer k-points, on the structure relaxed from parallel spins. With the full k-points, and relaxed only where that promised a gain, the best other state lies 0.1 meV per Pu lower. That is so slight that parallel spins are shown by convention. The gap depends on the order: in r²SCAN and on the same k-points, another state, with opposed spins and no net moment, has a gap that is 0.20 eV wider. The list leaves out further states, from −0.6 up."]}}